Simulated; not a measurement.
{"formula": "SrIr3Cu2", "space_group": "P6/mmm", "property": "Bader charges", "method": {"name": "r²SCAN, with Bader's analysis of the density", "program": "our DFT code", "known_error": "In our tests on over 100 crystals, our DFT code's and VASP's mean charges of an element differed by 0.01 e in the median, and by about 0.3 e at most, in perchlorates, where our DFT code's match a calculation with all the electrons."}, "notes": ["A Bader charge is not an oxidation state: in a salt it's usually smaller, and in an alloy it also counts how the atoms share the space.", "Our own script averages the atoms' charges, and gives any maximum of the density on a bond between two like atoms of a non-metal or metalloid to those atoms.", "Electrons between the atoms, as in an electride, count as an atom's unless the density has a maximum there.", "The values leave out spin–orbit coupling.", "The remaining notes are on the crystal's structure and ground state.", "The magnetic orders were compared without spin–orbit coupling, which is strong on Ir, and can change which is lowest."], "caution": "The crystal's structure or ground state is in some doubt; see the notes after the results.", "values": {"mean_charges_e": {"Sr": 1.42, "Ir": -0.57, "Cu": 0.14}, "mean_basin_volumes_Å3": {"Sr": 16.3, "Ir": 20.1, "Cu": 12.0}}, "structure": {"cell": {"a": 5.305, "c": 4.124}, "sites": [["Sr", "1a", 0, 0, 0], ["Ir", "3g", 0.5, 0, 0.5], ["Cu", "2c", "1/3", "2/3", 0]], "relaxed_in": "r²SCAN", "starting_structure": "a calculated one from the Alexandria database"}, "ground_state": {"method": "r²SCAN", "program": "our DFT code", "energy_above_hull_meV_per_atom": 64, "magnetic_order": "antiferromagnetic"}, "notes_on_the_results": {"notes": ["The remaining notes are on the crystal's structure and ground state.", "DFT often gives a metal weak moments that the real one lacks, so this one's may not be real.", "Spin–orbit coupling takes the ground state's largest spin moment from 0.47 to 0.28 μB."]}, "run_times": {"this_property": ["Our DFT code, r²SCAN single point with Bader charges (12 atoms, 600 k-points, spin-polarised): 26 s on 16 vCPUs (AMD EPYC)."]}}